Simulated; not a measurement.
{"formula": "KAcTe2", "space_group": "R-3m", "property": "band gap", "method": {"name": "HSE06, without phonons or spin–orbit coupling, but for the values that name the coupling", "program": "dft", "known_error": "In our tests on 150 semiconductors to which it gave 1 to 4 eV, HSE06 missed the measured gap by 0.3 eV on average, and was up to about 1 eV too narrow in ionic ones."}, "notes": ["The change that spin–orbit coupling makes to the gap is from HSE06 made self-consistent with it.", "In our tests on 16 gaps under 4 eV, HSE06 with the coupling was 0.2 eV narrower than measured on average, and it can be 1 eV narrower in an ionic crystal.", "Coordinates of k are in the reciprocal axes of the conventional cell."], "structure": {"cell": {"a": 4.819, "c": 24.303}, "sites": [["K", "3a", 0, 0, 0], ["Ac", "3b", 0, 0, 0.5], ["Te", "6c", 0, 0, 0.2426]], "relaxed_in": "r²SCAN+rVV10", "starting_structure": "a calculated one from the Alexandria database"}, "values": {"band_gap_eV": 2.51, "gap_type": "indirect", "valence_top_at": "Γ", "conduction_bottom_at": "zone-boundary point k = (0, 0.5, 1)", "least_direct_gap_eV": 2.97, "least_direct_gap_at": "zone-boundary point k = (0, 0.5, 1)", "band_gap_with_spin_orbit_eV": 2.2, "least_direct_gap_with_spin_orbit_eV": 2.67}, "ground_state": {"method": "r²SCAN+rVV10", "program": "dft", "energy_above_hull_meV_per_atom": 0, "band_gap_eV": 2.16, "band_gap_with_spin_orbit_eV": 1.88, "magnetic_order": "none"}, "run_times": {"this_property": ["HSE06 single point with band energies, 2 runs (4 atoms): 8 s (25 k-points, bands at 1 k-point) and 15 s (64 k-points, bands at 2 k-points) on 16 vCPUs (AMD EPYC).", "HSE06+SOC single point with band energies (4 atoms, 25 k-points, bands at 1 k-point): 1.8 min on 32 vCPUs (AMD EPYC).", "Together these used 64 vCPU-minutes."]}}